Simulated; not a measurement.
{"formula": "CdIn2O4", "space_group": "Fd-3m", "property": "large polarons", "method": {"name": "r²SCAN, by Fröhlich's model and Feynman's solution of it, from the band masses, the Born charges and the vibrations at Γ", "program": "dft", "known_error": "In our tests on six simple semiconductors and halides, the electrons' coupling lay within 20% of the value that follows from measurements in five (listed by Devreese, arXiv:cond-mat/0004497) and was half of it in CuCl (whose measured phonon we took from memory), and holes, edges of d or f bands and compounds of Pb, Bi or Po weren't tested."}, "notes": ["Spin–orbit coupling is left out. Where an edge is made of the levels of In, other than s levels, it can change that carrier's mass severalfold, and the other values change with the mass.", "Masses are in electron masses, at the polar phonons' energy from each band edge, and α is the Fröhlich coupling. The model leaves out short-range forces, which can trap a carrier whatever its α.", "The remaining notes are on the crystal's structure and ground state.", "The gap of an oxide of Zn, Cd, In or tetravalent Sn in r²SCAN is often half the real one."], "caution": "Some of these results are doubtful; see the notes after them.", "values": {"electron_frohlich_coupling": 0.889, "electron_polaron_binding_meV": 56, "electron_polaron_mass_m_e": 0.24, "hole_frohlich_coupling": 4.68, "hole_polaron_binding_meV": 312, "hole_polaron_mass_m_e": 33, "mean_longitudinal_polar_phonon_meV": 62}, "structure": {"origin_choice": 2, "cell": {"a": 9.201}, "sites": [["Cd", "8a", 0.125, 0.125, 0.125], ["In", "16d", 0.5, 0.5, 0.5], ["O", "32e", 0.2631, 0.2631, 0.2631]], "relaxed_in": "r²SCAN", "starting_structure": "a measured one from the Crystallography Open Database"}, "ground_state": {"method": "r²SCAN", "program": "dft", "energy_above_hull_meV_per_atom": 0, "magnetic_order": "none"}, "notes_on_the_results": {"notes": ["ε∞ is 4.38 and ε₀ is 10.3, and 1/ε∞ − 1/ε₀, as a mean over directions, is 0.132. The longitudinal polar modes that screen most lie between 56 and 70 meV.", "Electrons, at Γ: the conductivity mass is 0.20, and α uses ⟨√m⟩² = 0.20. Summed over the polar modes, α is 0.89, and with a mean phonon of 62 meV the length √(ħ/2mω) is 17.4 Å. The polaron is bound by 55.9 meV, and its mass is 0.24.", "Holes, at L: the conductivity mass is 7.9, and α uses ⟨√m⟩² = 5.6, over 2 bands. Summed over the polar modes, α is 4.68, and with a mean phonon of 62 meV the length √(ħ/2mω) is 3.3 Å. The polaron is bound by 312 meV, and its mass is 33. The bands' mixing, which is left out, would make the polaron heavier. By direction and band, the masses run from about 0.67 to 22 or more, so one mass stands for them only roughly. So heavy a carrier, with so short a length, may really be a small polaron, which this model doesn't describe."]}, "run_times": {"this_property": ["r²SCAN DFPT Γ-point phonons, permittivity and Born charges with their ground state (14 atoms, 4×4×4 k-mesh, further k-points of its own for the field's response): 59 s on 4 vCPUs (AMD EPYC 9R45).", "r²SCAN single point with band energies, 2 runs (14 atoms, 4×4×4 k-mesh): 11 s (bands at 42 k-points) and 12 s (bands at 49 k-points) on 4 vCPUs (AMD EPYC).", "Together these used 5.5 vCPU-minutes."]}}